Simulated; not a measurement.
{"formula": "Zr4Nb2Ga3C3", "space_group": "C2/c", "property": "relaxed structure and formation energy", "method": {"name": "r²SCAN", "program": "dft", "known_error": "On alloys and other crystals with few anions or none in our tests, it missed measured formation enthalpies by 0.05 eV per atom and volumes by 1.5% on average. Its competing phases and elements may have used any of our builds. Put on one zero, their energies agreed within 0.13 meV per atom in nine of ten, but about one magnetic run in fifty ended in another state."}, "notes": ["A learned potential took the relaxation's first steps, and DFT finished it. No distortion of lower symmetry was looked for, except any that an order of spins or orbitals brings, so the crystal may be unstable against one.", "The hull is built from a list of measured and predicted phases of these elements, in the same method. Most of those were relaxed by a learned potential and then loosely by DFT, which in a few left the potential's cell as it was.", "In our tests the cohesive energies of 22 transition metals missed by 0.4 eV per atom on average, and a compound carries its elements' errors in proportion.", "The states at the Fermi level are averaged over about 0.1 eV.", "A label such as Zr1 counts that element's sites, in the structure's order.", "The formation energy is relative to ω-Zr (lower in r²SCAN than its usual form), bcc Nb, α-Ga and graphite.", "Our list of phases has no other structure of this formula, so none was compared."], "values": {"formation_energy_eV_per_atom": -0.791, "energy_above_hull_meV_per_atom": 1, "cohesive_energy_eV_per_atom": 6.37, "band_gap_eV": 0.0, "states_at_fermi_level_per_eV_per_atom": 0.34, "unenhanced_sommerfeld_coefficient_mJ_per_K2_per_mol_of_atoms": 0.8, "density_g_per_cm3": 6.89, "volume_Å3_per_atom": 15.97, "magnetic_order": "none", "dimensions_of_bonding": 3, "is_polar": false, "nearest_neighbours_Å": {"Nb–C": 2.17, "Zr–C": 2.3, "Ga–Ga": 2.82}, "neighbours": {"Zr1 and Zr2": "3 C at 2.30 to 2.31 Å, 3 Ga at 2.94 to 2.95 Å, 4 Nb at 3.09 to 3.32 Å and 5 Zr at 3.22 to 3.31 Å", "Nb": "3 C (1 at 2.17 and 2 at 2.19 Å), 3 Ga (1 at 2.83 and 2 at 2.85 Å), 1 Nb at 2.96 Å and 8 Zr at 3.09 to 3.32 Å", "Ga1 and Ga2": "2 Ga at 2.82 to 2.83 Å, 2 Nb at 2.83 to 2.85 Å and 4 Zr at 2.94 to 2.95 Å", "C1": "2 Nb at 2.17 Å and 4 Zr at 2.31 Å [CNb₂Zr₄ octahedron, angles 87 to 93°]", "C2": "2 Nb at 2.19 Å and 4 Zr (2 at 2.30 and 2 at 2.31 Å) [CNb₂Zr₄ octahedron, angles 85 to 95°]"}, "lowest_mixture_of_other_formulas": [{"formula": "Zr2Nb4Ga3C3", "space_group": "C2/c", "share_of_atoms": 0.5, "formation_energy_eV_per_atom": -0.715, "structure_is_from": "OQMD"}, {"formula": "Zr4GaC3", "space_group": "P6_3/mmc", "share_of_atoms": 0.333, "formation_energy_eV_per_atom": -0.941, "structure_is_from": "OQMD"}, {"formula": "ZrGa", "space_group": "I4_1/amd", "share_of_atoms": 0.167, "formation_energy_eV_per_atom": -0.724, "structure_is_from": "the Materials Project"}], "energy_above_that_mixture_meV_per_atom": 1}, "structure": {"cell": {"a": 9.804, "b": 5.667, "c": 14.183, "beta": 103.34}, "sites": [["Zr", "8f", 0.1152, 0.0792, 0.0952], ["Zr", "8f", 0.2161, 0.0856, 0.4048], ["Nb", "8f", 0.0584, 0.4148, 0.9189], ["Ga", "4e", 0, 0.8696, 0.25], ["Ga", "8f", 0.1437, 0.4388, 0.2487], ["C", "4c", 0.25, 0.25, 0], ["C", "8f", 0.0822, 0.2533, 0.5001]], "relaxed_in": "r²SCAN", "before_relaxation": {"source": "a calculated one from the Open Quantum Materials Database", "space_group": "C2/c", "cell": {"a": 9.813, "b": 5.672, "c": 14.296, "beta": 103.24}, "sites": [["Zr", "8f", 0.115, 0.0794, 0.0945], ["Zr", "8f", 0.2166, 0.0853, 0.4054], ["Nb", "8f", 0.0582, 0.4149, 0.9184], ["Ga", "4e", 0, 0.8746, 0.25], ["Ga", "8f", 0.1461, 0.4348, 0.2488], ["C", "4c", 0.25, 0.25, 0], ["C", "8f", 0.082, 0.2538, 0.5]]}}, "notes_on_the_results": {"notes": ["Through its 3 C, each Zr shares edges with 2 Zr and 1 Nb, and corners with 5 Zr (Zr–C–Zr 90 to 180°) and 4 Nb. Through its 3 C, Nb shares edges with 2 Zr and 1 Nb, and corners with 8 Zr and 1 Nb (Nb–C–Nb 180°). That count leaves out Ga.", "No lower state came from starting with parallel or opposed spins."]}, "run_times": {"relaxation_and_ground_state": ["The learned potential PET-MAD, first guess at the structure, which DFT may not use (24 atoms): 10 s on 4 vCPUs (Intel Xeon).", "r²SCAN single point, 12 runs: from 7 s (24 atoms, 100 k-points, light settings) to 85 s (48 atoms, 48 k-points, spin-polarised, light settings) on 16 vCPUs, summing to 6.0 min.", "r²SCAN relaxation (24 atoms, 120 k-points, 5 steps): 18 s on 16 vCPUs (AMD EPYC).", "r²SCAN single point with band energies (24 atoms, 120 k-points, bands at 164 k-points): 53 s on 16 vCPUs (Intel Xeon).", "Together these used 1.9 vCPU-hours."]}}